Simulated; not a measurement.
{"material": "amorphous In₇₄W₁₈Zn₈ oxide", "nominal_atomic_percent": {"In": 27.11, "O": 63.37, "W": 6.59, "Zn": 2.93}, "how_its_cells_were_made": "The learned potential PET-MAD-S 1.6 cooled 6 melts of about 102 atoms (starting temperature 3100 to 3300 K) at 67 to 72 K/ps, with its pressure corrected to DFT's, to 45% of their starting temperature, and then to 300 K in a few ps. VASP, in r²SCAN+rVV10 without spin, then relaxed each glass's atoms and volume at 0 K. Springs kept the hot anions from pairing. So fast a quench leaves more disorder than a real glass has, and the composition may really crystallise or unmix.", "cell": "Number 3 of 6. One cell's values scatter about the glass's.", "atoms_in_the_cell": {"In": 28, "O": 63, "W": 6, "Zn": 3}, "structure": {"method": "A learned potential's quench, last relaxed in r²SCAN+rVV10 by our DFT code.", "cubic_cell_side_angstrom": 11.084, "positions_angstrom": {"In": [[8.23, 4.82, 10.77], [4.65, 4.87, 6.75], [2.47, 9.46, 1.84], [7.84, 6.59, 3.36], [6.76, 3.86, 4.59], [8.53, 6.15, 6.62], [5.1, 10.57, 10.77], [5.63, 2.33, 9.64], [4.22, 6.73, 3.96], [3.67, 10.25, 7.79], [2.03, 9.36, 5.13], [7.06, 7.63, 0.64], [10.0, 3.58, 4.23], [10.85, 9.13, 11.08], [2.58, 3.9, 9.47], [9.22, 0.55, 5.76], [10.8, 5.96, 8.94], [8.75, 9.5, 2.41], [5.93, 8.02, 8.9], [9.41, 1.17, 9.53], [8.07, 3.2, 7.53], [0.43, 6.64, 2.71], [0.7, 2.44, 6.69], [1.24, 6.05, 6.13], [5.42, 10.01, 3.19], [0.17, 3.6, 0.9], [2.7, 7.4, 8.86], [0.16, 9.23, 7.87]], "O": [[6.95, 3.89, 9.42], [4.3, 10.21, 1.47], [4.89, 6.78, 1.41], [4.57, 6.43, 8.32], [10.89, 1.61, 4.74], [7.85, 5.8, 1.44], [6.18, 1.4, 0.36], [0.06, 1.79, 10.66], [7.39, 7.67, 7.46], [6.75, 4.67, 6.64], [6.88, 8.46, 2.6], [9.6, 10.64, 3.94], [4.92, 0.49, 8.98], [1.76, 10.98, 8.44], [10.29, 4.98, 10.7], [7.36, 0.09, 2.18], [10.45, 10.47, 9.46], [6.73, 10.28, 4.76], [0.01, 9.91, 5.96], [10.83, 4.69, 2.64], [3.0, 1.66, 10.54], [1.01, 7.5, 4.59], [8.63, 5.12, 4.68], [5.53, 7.93, 5.28], [1.62, 10.52, 0.08], [10.55, 7.07, 7.01], [7.53, 1.49, 8.7], [1.42, 2.45, 8.62], [0.78, 2.0, 2.19], [6.96, 6.47, 10.01], [3.53, 8.73, 3.61], [9.72, 7.69, 3.18], [5.48, 1.25, 6.51], [1.35, 10.62, 3.37], [3.42, 10.78, 5.82], [6.59, 9.24, 10.46], [0.52, 7.89, 9.48], [8.6, 2.5, 0.18], [8.28, 7.89, 5.21], [2.55, 2.16, 5.81], [4.54, 4.47, 0.01], [8.25, 2.51, 5.45], [1.7, 5.53, 8.28], [2.0, 4.36, 0.31], [2.68, 5.81, 2.57], [3.95, 9.0, 9.48], [4.35, 3.61, 8.45], [9.93, 1.75, 7.5], [5.67, 9.51, 7.36], [3.27, 5.87, 5.63], [4.53, 0.88, 3.71], [4.77, 3.32, 5.1], [0.24, 4.25, 5.77], [2.78, 6.83, 10.87], [9.0, 8.56, 0.58], [8.15, 10.25, 6.85], [10.37, 10.85, 1.53], [5.98, 5.68, 3.87], [9.23, 4.85, 8.1], [9.24, 2.0, 2.69], [2.19, 8.54, 7.15], [6.75, 3.0, 2.6], [0.96, 8.17, 1.45]], "W": [[7.62, 1.81, 1.64], [1.54, 0.86, 9.99], [3.53, 5.72, 0.92], [11.01, 0.65, 2.99], [4.18, 1.54, 5.33], [6.87, 8.89, 5.96]], "Zn": [[5.53, 5.23, 9.54], [6.62, 0.14, 7.71], [10.23, 8.44, 4.96]]}}, "density": {"method": "The volume that VASP's r²SCAN+rVV10 gave after the learned potential's quench.", "known_error": "It was 4% from the measured density (root mean square) in 45 oxide glasses and dense films.", "g_per_cm3": 6.73}, "thermal_conductivity": {"method": "Calculated by the harmonic theory of Allen and Feldman, in r²SCAN+rVV10 without spin, by our plane-wave PAW DFT code. That relaxed the cell's atoms again at its volume, to 0.003 eV/Å, and found its force constants by perturbation theory, at 500 eV and Γ. They were interpolated to 4×4×4 wavevectors, with the long-ranged forces of the Born charges. A mode's diffusivity sums its couplings to the others by the heat flux, and we gave that sum's delta function a Gaussian's standard deviation of 0.96 meV, which is four spacings of the lower half of the modes. The modes have Bose–Einstein statistics, and the structure is frozen at every temperature. Anharmonicity, the long free paths of sound waves, any electrons' heat and a film's interfaces are left out.", "known_error": "It usually reads low, and it failed its check on films. For about 55 bulk oxide glasses at room temperature, it gave a median 0.8 of the measured value, and 0.65 to 1.1 for eight in ten. About a quarter of those were measured as diffusivities, which we multiplied by our own heat capacities. For 19 oxide and nitride films the median was 0.8 too, but that range was 0.5 to 1.6, and it predicted the changes between one laboratory's films no better than assuming none. In–Zn and In–Ga–Zn oxides read 0.45 to 0.75, and no oxide of Hf or Zr could be checked. Other temperatures are nearly unchecked, and the cold values can be much lower still, as Si₃N₄'s was at 100 K.", "cautions": ["Some of these results are doubtful; see the notes after them."], "at_300_k_w_per_m_k": 0.697, "along_x_y_and_z_at_300_k_w_per_m_k": [0.667, 0.672, 0.752], "by_temperature_w_per_m_k": {"100 K": 0.405, "150 K": 0.523, "200 K": 0.604, "250 K": 0.659, "300 K": 0.697, "400 K": 0.744, "500 K": 0.77, "600 K": 0.785}, "notes_on_the_results": {"cautions": ["In this cell, some interpolated modes away from Γ are imaginary, and are left out."]}}, "dielectric_response": {"method": "Perturbation theory in r²SCAN+rVV10 by our DFT code, on a shifted 2×2×2 mesh, with the ions' part from the harmonic modes at Γ. One soft mode can dominate that part in a cell.", "known_error": "These weren't themselves checked against measurements. In 356 oxide cells both constants were a median 2% above those of a method in VASP, whose static constant erred by about 25% against measured oxides. That one was 1.6 to 1.8 times too high for five of nine films with much La or Zr, and only 0.4 to 0.6 of the four highest measured constants, those of Nb₂O₅, SrTa₂O₆, LaLuO₃ and a bismuth borate.", "electronic_dielectric_constant": 4.28, "static_dielectric_constant": 21.5, "mean_born_charges_e": {"In": 3.38, "O": -2.15, "W": 5.71, "Zn": 2.14}}, "run_times": ["r²SCAN+rVV10 relaxation, perturbation theory with a field and Allen–Feldman sums in our DFT code (100 atoms): 602 s on 16 vCPUs (AMD EPYC)."]}